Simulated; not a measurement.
{"molecule": "VOF3", "what": "How trifluorooxovanadium ionises, takes up an electron and breaks into ions, in the gas", "formula": "F3OV", "about": "Each species is calculated as one molecule in vacuum, in its lowest form found. Molecules are chosen to fill series, and some have never been made.", "series": ["The ions of MOF3, in the gas", "The ions of V(O)X3, in the gas", "The ions of VOFₙ, in the gas", "Ions by the loss of O from MOF3, in the gas", "Ions by the loss of O from V(O)X3, in the gas", "Ions by the loss of O from VOFₙ, in the gas", "Ions by the loss of F from MOF3, in the gas", "Ions by the loss of X from V(O)X3, in the gas", "Ions by the loss of F from VOFₙ, in the gas"], "method": {"program": "PySCF 2.15.1, with density fitting. Our own code converges most of its orbitals, by direct minimisation, moves the atoms, and does some of its sums in a faster order.", "structures": "Relaxed in ωB97X-D3(BJ) and def2-TZVP (def2-SVP on C and H past 12 atoms), with core potentials beyond Kr, and with diffuse s and p functions for an anion. Differences of its forces gave the harmonic vibrations. Hirshfeld's charges and spins rest on spherical, spin-restricted Hartree–Fock atoms in their ground configurations, with fractional fillings.", "search": "A neutral's shapes, conformers and spins were searched with the learned potential OrbMol-v2, and then with DFT. Each ion was relaxed in its likely spins, first in def2-SVP, from the neutral's structure, from forms that the potential proposed and, with up to 8 atoms, from stretched and bent ones. It's the lowest form that any start reached, even if its bonds changed. Other isomers weren't searched for, and may lie lower.", "energies": "Differences of single points on those structures, with all electrons and scalar relativity (X2C), in x2c-TZVPPall with diffuse s, p and d functions (on H, x2c-TZVPall with a diffuse s). Each electronic state is the lowest found in ωB97X-D3(BJ), and the other methods start from it. Open shells are unrestricted, and so is a singlet where that was found to lower it. The main method is ωB97M-V, whose VV10 term is added after convergence, and B2GP-PLYP is a double hybrid. Each species has the spin that is lowest in ωB97M-V, unless all three other functionals put another lower. PBE0, and r²SCAN more so, tend to spread a hole or an extra electron too widely, which makes such ions too stable. An anion counts only if it holds its electron, in ωB97M-V and at its own structure, since the energy of one that doesn't depends on the basis.", "CCSD(T)": "On BHandHLYP's determinant of the same state, in x2c-QZVPPall with diffuse s to f functions (on H, x2c-TZVPPall with diffuse s and p). The empty orbitals are cut to the natural ones with fillings over about 10⁻⁴, and MP2 adds the rest. The valence is correlated, with the outer core of groups 1 to 12 and the filled d shell of groups 13 and 14. It isn't extrapolated to a complete basis.", "shared_terms": "Every method's value includes the same spin–orbit shift, from two-component X2C with Boettger's screening, in a split-valence basis, with 30% exact and 70% non-collinear Slater exchange, whose spin part is scaled where a transition metal's spin would otherwise change. In tests that scaling itself lowered a state by up to 0.14 eV (2% of an ionisation energy), and which states had it isn't recorded. The shift can also miss much of a degenerate level's lowering, which matters most in small radicals of heavy metals. Adiabatic values and thresholds are for 0 K, with the same unscaled zero-point energies. Vertical ones have none. An affinity is positive where the anion lies below the neutral.", "neutrals_whose_search_was_refined_in_PBE0-D3(BJ)_in_dft": ["VOF3", "VF3", "VOF2"]}, "checks_against_measurements": ["On 24 measured vertical ionisation energies of transition metals' compounds (d⁰ and d¹⁰ halides and oxides, metallocenes and two carbonyls), ωB97M-V is off by a mean of 0.22 eV (2.3%), which passes the limit of 5% that was set beforehand, as do its trends. It had no case like this one, so this counts as unchecked.", "On 23 measured adiabatic ionisation energies of transition metals' compounds (small oxides, carbonyls, Cp compounds and three monofluorides), ωB97M-V is off by a mean of 0.22 eV (2.9%), which passes the limit of 5% that was set beforehand, as do its trends. It had no case like this one, so this counts as unchecked.", "On 36 measured adiabatic electron affinities of transition metals' compounds (mostly oxides and carbonyls, with only two halides), ωB97M-V is off by a mean of 0.20 eV (9.8%), which passes the limit of 12% that was set beforehand, as do its trends. It had no case like this one, so this counts as unchecked.", "On 14 measured vertical detachment energies (two thirds of them of metal halides' closed-shell anions), ωB97M-V is off by a mean of 0.13 eV (2.7%), but that is too few to judge. It gave no value for 1 more. Its mean signed error is -2.0%, and its largest is 0.22 eV. Its differences between related molecules are 17% off, and 5 of the 5 that are clearly not zero have the right sign. The other methods' mean errors are PBE0-D3(BJ) 11.1% on 14, r²SCAN-D4 15.0% on 14, B2GP-PLYP-D3(BJ) 5.4% on 14, CCSD(T) 1.2% on 14.", "On 16 measured thresholds of dissociative ionisation (of halomethanes, three hydrides and three carbonyls), ωB97M-V is off by a mean of 0.25 eV (2.1%), which passes the limit of 3% that was set beforehand, as do its trends. It had no case like this one, so this counts as unchecked.", "Vertical affinities and the other thresholds have no check of their own."], "check_of_the_search": "120 of these molecules, of up to 25 atoms, were drawn at random and calculated again from other starts, with twice the search. Of 63 main-group ones, 59 kept their ionisation energies and adiabatic affinity within 0.05 eV (about 0.5% of an ionisation energy), and in 1 a value changed by over 0.2 eV or only one search found the ion. Of 57 with a transition metal, 54 kept their ionisation energies and adiabatic affinity within 0.05 eV (about 0.5% of an ionisation energy), and in none a value changed by over 0.2 eV or only one search found the ion.", "check_in_a_second_code": "Psi4 1.11 repeated ωB97M-V's single points for 56 small molecules drawn at random, from its own first guess and with no search for the electronic state. Of 99 adiabatic ionisation energies and affinities, 88 agree within 0.02 eV (about 0.2% of an ionisation energy, or 1% of an affinity), and 9 differ by over 0.1 eV. In 8 of those Psi4's total energies are the higher, as they would be if it stopped in a higher state. The median difference is 0.3 meV. ", "doubts": ["Some of these results are doubtful; see the notes after them."], "ionisation": {"vertical_ionisation_energy": {"eV": {"ωB97M-V": 13.95, "PBE0-D3(BJ)": 13.77, "r²SCAN-D4": 13.49, "B2GP-PLYP-D3(BJ)": 14.45, "CCSD(T)": 14.29}, "agreement": "They agree on its sign, and span 0.96 eV (7% of ωB97M-V's).", "of_which_eV": {"spin–orbit": 0.0}}, "adiabatic_ionisation_energy": {"eV": {"ωB97M-V": 13.01, "PBE0-D3(BJ)": 12.87, "r²SCAN-D4": 12.67, "B2GP-PLYP-D3(BJ)": 13.46, "CCSD(T)": 13.33}, "agreement": "They agree on its sign, and span 0.79 eV (6% of ωB97M-V's).", "of_which_eV": {"zero-point": -0.02, "spin–orbit": 0.0}}, "the_ion's_relaxation_from_the_neutral's_structure_in_ωB97M-V_eV": -0.92, "the_orbital_that_is_emptied_in_ωB97M-V": {"percent_on": {"O 2p": 66, "F 2p": 21, "V 3d": 11}, "rms_radius_Å": 1.4, "without_that_electron_it_is_a": "doublet"}}, "attachment": {"vertical_electron_affinity": {"eV": {"ωB97M-V": 2.05, "PBE0-D3(BJ)": 1.9, "r²SCAN-D4": 1.32, "B2GP-PLYP-D3(BJ)": 1.35, "CCSD(T)": 1.67}, "agreement": "They agree on its sign, and span 0.73 eV (36% of ωB97M-V's).", "of_which_eV": {"spin–orbit": 0.0}}, "adiabatic_electron_affinity": {"eV": {"ωB97M-V": 2.95, "PBE0-D3(BJ)": 2.74, "r²SCAN-D4": 2.25, "B2GP-PLYP-D3(BJ)": 2.34, "CCSD(T)": 2.62}, "agreement": "They agree on its sign, and span 0.70 eV (24% of ωB97M-V's).", "of_which_eV": {"zero-point": 0.07, "spin–orbit": 0.0}}, "anion's_vertical_detachment_energy": {"eV": {"ωB97M-V": 3.73, "PBE0-D3(BJ)": 3.54, "r²SCAN-D4": 2.88, "B2GP-PLYP-D3(BJ)": 2.81, "CCSD(T)": 3.25}, "agreement": "They agree on its sign, and span 0.92 eV (25% of ωB97M-V's).", "of_which_eV": {"spin–orbit": 0.0}}, "the_ion's_relaxation_from_the_neutral's_structure_in_ωB97M-V_eV": -0.84, "the_extra_electron's_orbital_in_the_relaxed_anion_in_ωB97M-V": {"percent_on": {"V 3d": 74, "F 2p": 17, "beyond the free atoms' filled and partly filled shells": 6}, "rms_radius_Å": 1.1, "without_that_electron_it_is_a": "singlet"}}, "breaking": {"a_threshold_is": "The least energy that an electron has to bring, for two parts at rest in their lowest forms. An ion can appear later than that, since no barrier or rate of breaking is calculated, and attachment happens only at the molecule's resonances, which aren't calculated either. A negative threshold means that the step gives out energy. To break a bond into neutrals or an ion pair, an electron usually has to excite the molecule first, which can take several eV more than the energy given. Only the breaks that are listed were calculated, and another, such as one within a ligand or the loss of H2 or HX, may need less.", "breaks": [{"parts": [{"species": "VF3", "name": "vanadium trifluoride", "spins": {"VF3": "triplet", "VF3⁺": "doublet", "VF3⁻": "quartet"}, "in_ωB97M-V_eV": {"adiabatic ionisation energy": 10.21, "adiabatic electron affinity": 1.79}}, {"species": "O", "name": "oxygen atom", "spins": {"O": "triplet", "O⁺": "quartet", "O⁻": "doublet"}, "in_ωB97M-V_eV": {"adiabatic ionisation energy": 13.79, "adiabatic electron affinity": 1.47}}], "thresholds": [{"bond dissociation energy at 0 K": "VOF3 → VF3 + O", "eV": {"ωB97M-V": 5.18, "PBE0-D3(BJ)": 5.3, "r²SCAN-D4": 6.29, "B2GP-PLYP-D3(BJ)": 6.25, "CCSD(T)": 5.98}, "agreement": "They agree on its sign, and span 1.11 eV (21% of ωB97M-V's).", "of_which_eV": {"zero-point": -0.14, "spin–orbit": 0.0}}, {"dissociative ionisation": "e⁻ + VOF3 → VF3⁺ + O + 2 e⁻", "eV": {"ωB97M-V": 15.39, "PBE0-D3(BJ)": 15.42, "r²SCAN-D4": 15.93, "B2GP-PLYP-D3(BJ)": 16.26, "CCSD(T)": 16.08}, "agreement": "They agree on its sign, and span 0.87 eV (6% of ωB97M-V's).", "of_which_eV": {"zero-point": -0.11, "spin–orbit": 0.0}, "dissociation_energy_of_VOF3⁺_into_these_in_ωB97M-V_eV": 2.38}, {"dissociative ionisation": "e⁻ + VOF3 → VF3 + O⁺ + 2 e⁻", "eV": {"ωB97M-V": 18.97, "PBE0-D3(BJ)": 19.13, "r²SCAN-D4": 19.98, "B2GP-PLYP-D3(BJ)": 19.89, "CCSD(T)": 19.48}, "agreement": "They agree on its sign, and span 1.01 eV (5% of ωB97M-V's).", "of_which_eV": {"zero-point": -0.14, "spin–orbit": 0.0}, "dissociation_energy_of_VOF3⁺_into_these_in_ωB97M-V_eV": 5.96}, {"dissociative attachment": "e⁻ + VOF3 → VF3⁻ + O", "eV": {"ωB97M-V": 3.39, "PBE0-D3(BJ)": 3.56, "r²SCAN-D4": 4.76, "B2GP-PLYP-D3(BJ)": 4.47, "CCSD(T)": 4.25}, "agreement": "They agree on its sign, and span 1.37 eV (40% of ωB97M-V's).", "of_which_eV": {"zero-point": -0.18, "spin–orbit": 0.0}, "dissociation_energy_of_VOF3⁻_into_these_in_ωB97M-V_eV": 6.34}, {"dissociative attachment": "e⁻ + VOF3 → VF3 + O⁻", "eV": {"ωB97M-V": 3.71, "PBE0-D3(BJ)": 3.94, "r²SCAN-D4": 4.8, "B2GP-PLYP-D3(BJ)": 4.87, "CCSD(T)": 4.58}, "agreement": "They agree on its sign, and span 1.16 eV (31% of ωB97M-V's).", "of_which_eV": {"zero-point": -0.14, "spin–orbit": 0.0}, "dissociation_energy_of_VOF3⁻_into_these_in_ωB97M-V_eV": 6.67}, {"ion pair": "e⁻ + VOF3 → VF3⁺ + O⁻ + e⁻", "eV": {"ωB97M-V": 13.92, "PBE0-D3(BJ)": 14.05, "r²SCAN-D4": 14.44, "B2GP-PLYP-D3(BJ)": 14.89, "CCSD(T)": 14.69}, "agreement": "They agree on its sign, and span 0.97 eV (7% of ωB97M-V's).", "of_which_eV": {"zero-point": -0.11, "spin–orbit": 0.0}}]}, {"parts": [{"species": "VOF2", "name": "difluorooxovanadium", "spins": {"VOF2": "doublet", "VOF2⁺": "singlet", "VOF2⁻": "triplet"}, "in_ωB97M-V_eV": {"adiabatic ionisation energy": 10.5, "adiabatic electron affinity": 2.28}}, {"species": "F", "name": "fluorine atom", "spins": {"F": "doublet", "F⁺": "triplet", "F⁻": "singlet"}, "in_ωB97M-V_eV": {"adiabatic ionisation energy": 17.43, "adiabatic electron affinity": 3.34}}], "thresholds": [{"bond dissociation energy at 0 K": "VOF3 → VOF2 + F", "eV": {"ωB97M-V": 4.76, "PBE0-D3(BJ)": 4.82, "r²SCAN-D4": 5.37, "B2GP-PLYP-D3(BJ)": 5.24, "CCSD(T)": 5.1}, "agreement": "They agree on its sign, and span 0.61 eV (13% of ωB97M-V's).", "of_which_eV": {"zero-point": -0.11, "spin–orbit": 0.0}}, {"dissociative ionisation": "e⁻ + VOF3 → VOF2⁺ + F + 2 e⁻", "eV": {"ωB97M-V": 15.25, "PBE0-D3(BJ)": 15.21, "r²SCAN-D4": 15.38, "B2GP-PLYP-D3(BJ)": 15.08, "CCSD(T)": 15.31}, "agreement": "They agree on its sign, and span 0.30 eV (2% of ωB97M-V's).", "of_which_eV": {"zero-point": -0.07, "spin–orbit": 0.0}, "dissociation_energy_of_VOF3⁺_into_these_in_ωB97M-V_eV": 2.24}, {"dissociative ionisation": "e⁻ + VOF3 → VOF2 + F⁺ + 2 e⁻", "eV": {"ωB97M-V": 22.19, "PBE0-D3(BJ)": 22.25, "r²SCAN-D4": 22.89, "B2GP-PLYP-D3(BJ)": 22.61, "CCSD(T)": 22.42}, "agreement": "They agree on its sign, and span 0.70 eV (3% of ωB97M-V's).", "of_which_eV": {"zero-point": -0.11, "spin–orbit": 0.0}, "dissociation_energy_of_VOF3⁺_into_these_in_ωB97M-V_eV": 9.17}, {"dissociative attachment": "e⁻ + VOF3 → VOF2⁻ + F", "eV": {"ωB97M-V": 2.48, "PBE0-D3(BJ)": 2.6, "r²SCAN-D4": 3.43, "B2GP-PLYP-D3(BJ)": 3.29, "CCSD(T)": 3.04}, "agreement": "They agree on its sign, and span 0.95 eV (38% of ωB97M-V's).", "of_which_eV": {"zero-point": -0.14, "spin–orbit": 0.0}, "dissociation_energy_of_VOF3⁻_into_these_in_ωB97M-V_eV": 5.43}, {"dissociative attachment": "e⁻ + VOF3 → VOF2 + F⁻", "eV": {"ωB97M-V": 1.42, "PBE0-D3(BJ)": 1.6, "r²SCAN-D4": 2.08, "B2GP-PLYP-D3(BJ)": 1.89, "CCSD(T)": 1.75}, "agreement": "They agree on its sign, and span 0.66 eV (46% of ωB97M-V's).", "of_which_eV": {"zero-point": -0.11, "spin–orbit": 0.0}, "dissociation_energy_of_VOF3⁻_into_these_in_ωB97M-V_eV": 4.37}, {"ion pair": "e⁻ + VOF3 → VOF2⁺ + F⁻ + e⁻", "eV": {"ωB97M-V": 11.92, "PBE0-D3(BJ)": 11.99, "r²SCAN-D4": 12.09, "B2GP-PLYP-D3(BJ)": 11.73, "CCSD(T)": 11.96}, "agreement": "They agree on its sign, and span 0.36 eV (3% of ωB97M-V's).", "of_which_eV": {"zero-point": -0.07, "spin–orbit": 0.0}}]}], "notes": ["In ωB97M-V the lowest dissociative ionisation here is e⁻ + VOF3 → VOF2⁺ + F + 2 e⁻, at 15.25 eV. It's the lowest in the other methods too.", "In ωB97M-V the lowest dissociative attachment here is e⁻ + VOF3 → VOF2 + F⁻, at 1.42 eV. It's the lowest in the other methods too."]}, "structures": [{"species": "VOF3", "spin": "singlet", "in_ωB97X-D3(BJ)": {"parts": [{"part": "V", "count": 1, "Hirshfeld_charge_e": 0.77}, {"part": "O", "count": 1, "distances_Å": {"V–O": 1.536}, "Hirshfeld_charge_e": -0.23}, {"part": "F", "count": 3, "distances_Å": {"V–F": 1.717}, "Hirshfeld_charge_e": -0.18}], "angles_degrees": {"F–V–F": [110], "F–V–O": [109]}, "zero_point_energy_eV": 0.305, "harmonic_wavenumbers_cm⁻¹": "207 213 266 322 323 750 822 822 1200", "atoms_Å": "V 0.000 0.000 0.000; O -0.222 -1.084 -1.065; F -1.519 0.695 0.396; F 0.701 -0.731 1.386; F 1.054 1.192 -0.645"}}, {"species": "VOF3⁺", "spin": "doublet", "⟨S²⟩_in_ωB97M-V": 0.77, "starts_relaxed": {"by the learned potential": 22, "by DFT": 9}, "in_ωB97X-D3(BJ)": {"parts": [{"part": "V", "count": 1, "Hirshfeld_charge_e": 1.0, "Hirshfeld_spin": -0.03}, {"part": "O", "count": 1, "distances_Å": {"V–O": 1.719}, "Hirshfeld_charge_e": 0.07, "Hirshfeld_spin": 0.96}, {"part": "F", "count": 1, "distances_Å": {"V–F": 1.646}, "Hirshfeld_charge_e": -0.01, "Hirshfeld_spin": 0.05}, {"part": "F", "count": 2, "distances_Å": {"V–F": 1.65}, "Hirshfeld_charge_e": -0.03, "Hirshfeld_spin": 0.02}], "angles_degrees": {"F–V–F": [108, 112, 114], "F–V–O": [106, 108, 109]}, "zero_point_energy_eV": 0.281, "harmonic_wavenumbers_cm⁻¹": "36 207 241 246 257 816 886 899 948", "atoms_Å": "V 0.000 0.000 0.000; O -0.632 -1.094 -1.166; F -1.296 0.838 0.571; F 0.787 -0.881 1.152; F 1.096 0.994 -0.734"}}, {"species": "VOF3⁻", "spin": "doublet", "⟨S²⟩_in_ωB97M-V": 0.76, "starts_relaxed": {"by the learned potential": 22, "by DFT": 9}, "in_ωB97X-D3(BJ)": {"parts": [{"part": "V", "count": 1, "Hirshfeld_charge_e": 0.46, "Hirshfeld_spin": 0.95}, {"part": "O", "count": 1, "distances_Å": {"V–O": 1.588}, "Hirshfeld_charge_e": -0.43, "Hirshfeld_spin": -0.06}, {"part": "F", "count": 3, "distances_Å": {"V–F": 1.831}, "Hirshfeld_charge_e": -0.34, "Hirshfeld_spin": 0.03}], "angles_degrees": {"F–V–F": [102, 104, 108], "F–V–O": [107, 116, 118]}, "zero_point_energy_eV": 0.236, "harmonic_wavenumbers_cm⁻¹": "72 161 167 230 282 594 601 630 1074", "atoms_Å": "V 0.000 0.000 0.000; O -0.191 -1.243 -0.970; F -1.545 0.786 0.590; F 0.734 -0.633 1.557; F 1.150 1.324 -0.518"}}], "notes_on_the_results": {"doubts": ["ωB97M-V is 0.87 eV from CCSD(T) for e⁻ + VOF3 → VF3 + O⁻ (and over 0.35 eV for the vertical electron affinity, the anion's vertical detachment energy and 6 more thresholds), so the main value is unsure.", "CCSD(T) is unsure, since its triples move it by 1.82 eV for e⁻ + VOF3 → VF3⁻ + O (and over 0.6 eV for the adiabatic electron affinity, the vertical electron affinity, the anion's vertical detachment energy and 8 more thresholds)."]}, "run_times": ["ωB97X-D3(BJ) relaxations of a neutral species, with its vibrations, and its single points in four functionals and with spin–orbit coupling, and its ions at that structure, its Hartree–Fock orbitals and its dipole in small fields, in PySCF, 5 runs (1 to 5 atoms): 14 to 424 s each on 4 vCPUs (AMD EPYC).", "CCSD(T) in a quadruple-zeta basis, in PySCF, 18 runs (4 to 5 atoms): 61 to 769 s each on 16 vCPUs (AMD EPYC, Intel Xeon).", "search over the ions' shapes, conformers and spins, with the learned potential OrbMol-v2, 3 runs (4 to 5 atoms): 16 to 29 s each on 4 vCPUs (AMD EPYC).", "ωB97X-D3(BJ) relaxations of a cation, with its vibrations, and its single points in four functionals and with spin–orbit coupling, in PySCF, 5 runs (1 to 5 atoms): 7 to 782 s each on 4 vCPUs (AMD EPYC).", "ωB97X-D3(BJ) relaxations of an anion, with its vibrations, and its single points in four functionals and with spin–orbit coupling, in PySCF, 5 runs (1 to 5 atoms): 10 to 543 s each on 4 vCPUs (AMD EPYC).", "CCSD(T) in a quadruple-zeta basis, in PySCF, 6 runs (1 atoms): 5 to 10 s each on 4 vCPUs (AMD EPYC)."]}